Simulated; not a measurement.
{"formula": "C15H7BBr4F2N2", "space_group": "C2/c", "property": "band gap", "method": {"name": "HSE06, without phonons or spin–orbit coupling, but for the values that name the coupling", "program": "dft", "known_error": ""}, "notes": ["HSE06's band edges were sought on its k-mesh, at points where the ground state's bands lie at or near their edges, and where its own levels pointed to a narrower gap. So a place that symmetry doesn't fix is usually taken from those bands, and is only rough.", "Coordinates of k are in the reciprocal axes of the conventional cell."], "values": {"band_gap_eV": 2.22, "gap_type": "direct", "valence_top_at": "near k = (0, 0.58, 0)", "conduction_bottom_at": "near k = (0, 0.58, 0)", "least_direct_gap_eV": 2.22, "band_gap_with_spin_orbit_eV": 2.22}, "structure": {"cell": {"a": 18.638, "b": 11.18, "c": 7.875, "beta": 100.54}, "sites": [["C", "4e", 0, 0.0476, 0.25], ["C", "4e", 0, 0.6663, 0.25], ["C", "4e", 0, 0.797, 0.25], ["C", "8f", 0.0552, 0.015, 0.6918], ["C", "8f", 0.0555, 0.139, 0.6911], ["C", "8f", 0.0655, 0.3973, 0.8017], ["C", "8f", 0.1353, 0.3567, 0.8801], ["C", "8f", 0.1358, 0.4432, 0.3541], ["C", "8f", 0.1791, 0.4572, 0.9129], ["H", "4e", 0, 0.1442, 0.25], ["H", "8f", 0.0974, 0.0334, 0.1421], ["H", "8f", 0.0967, 0.1871, 0.6379], ["H", "8f", 0.1509, 0.2657, 0.9131], ["B", "4e", 0, 0.3949, 0.25], ["N", "8f", 0.0674, 0.4788, 0.2896], ["Br", "8f", 0.1655, 0.2851, 0.3571], ["Br", "8f", 0.2236, 0.036, 0.9751], ["F", "8f", 0.0032, 0.3242, 0.1074]], "relaxed_in": "r²SCAN+rVV10", "starting_structure": "a measured one from the Crystallography Open Database"}, "ground_state": {"method": "r²SCAN+rVV10", "program": "dft", "energy_above_hull_meV_per_atom": 290, "band_gap_eV": 1.71, "magnetic_order": "none"}, "notes_on_the_results": {"notes": ["The valence bands are as high at Γ, to within 0.01 eV.", "Spin–orbit coupling doesn't change the gap in r²SCAN on this structure, and so is taken not to change HSE06's.", "The remaining notes are on the crystal's structure and ground state.", "Its volume ends 6% smaller than in the measured structure from which it began. The calculation leaves out thermal and zero-point expansion."]}, "run_times": {"this_property": ["HSE06 single point with band energies (62 atoms, 12 k-points, bands at 5 k-points): 2.1 min on 32 vCPUs (Intel Xeon).", "r²SCAN single point, 2 runs (62 atoms): 14 s (12 k-points) and 26 s (50 k-points) on 16 vCPUs (Intel Xeon).", "r²SCAN single point with band energies, 2 runs (62 atoms, 12 k-points): 29 s (bands at 26 k-points) and 39 s (bands at 52 k-points) on 16 vCPUs (Intel Xeon).", "r²SCAN+SOC single point with band energies (62 atoms, 12 k-points, with a search for the band edges over many further k-points): 50 s on 16 vCPUs (Intel Xeon).", "Together these used 1.8 vCPU-hours.", "Of these, the runs added for a study of the band edges with spin–orbit coupling (methods run: r²SCAN, r²SCAN+SOC) used 42 vCPU-minutes.", "A calculation may also rest on runs that weren't added for it."]}}